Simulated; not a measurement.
{"formula": "InTi4Se8", "space_group": "F-43m", "property": "altermagnetism and spin splitting", "method": {"name": "r²SCAN", "program": "dft", "known_error": "Its classing of a given order agreed with a second analysis for all 137 antiferromagnets in our tests, so it is as sure as the calculated order and structure."}, "notes": ["In the calculated order, spins are parallel out to 3.31 Å, and opposed in 2/3 of the Ti–Ti pairs at 4.24 Å. The real crystal's pattern can be another.", "The remaining notes are on the crystal's structure and ground state.", "r²SCAN can choose the wrong magnetic order, or give one to a crystal that really has none."], "caution": "The crystal's structure or ground state is in some doubt; see the notes after the results.", "values": {"is_altermagnet": false, "largest_spin_moment_within_a_sphere_μB": 0.58, "best_other_order_less_best_altermagnet_meV_per_magnetic_atom": -46}, "structure": {"cell": {"a": 10.669}, "sites": [["In", "4a", 0, 0, 0], ["Ti", "16e", 0.3904, 0.3904, 0.3904], ["Se", "16e", 0.1392, 0.1392, 0.1392], ["Se", "16e", 0.6249, 0.6249, 0.6249]], "relaxed_in": "r²SCAN", "starting_structure": "a calculated one from the Alexandria database"}, "ground_state": {"method": "r²SCAN", "program": "dft", "energy_above_hull_meV_per_atom": 6, "magnetic_order": "antiferromagnetic"}, "notes_on_the_results": {"notes": ["It isn't an altermagnet, since a translation takes one spin's atoms to the other's, which makes the two spins' bands the same at every k-point. Of the orders that were searched, the best altermagnet lies 46 meV per Ti higher. That compares the best order of each sort on the structure and k-points of the search's rougher runs, and so leaves out what each gains by relaxing.", "The remaining notes are on the crystal's structure and ground state.", "Calculated moments can open a gap as narrow as this crystal's in one that is really a metal, as r²SCAN's do in TaSe₂, though a real gap may also be wider."]}}